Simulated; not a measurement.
{"formula": "CrPd5P", "space_group": "P4/mmm", "property": "magnetic ground state among collinear orders", "method": {"name": "r²SCAN", "program": "dft", "known_error": "On metals of V to Ni other than oxides and halides in our tests, it told rightly whether a magnet has a net moment or is an antiferromagnet in 82 of 96, made strong magnets' net moments 14% too large on average, and gave moments to 13 of 22 that have no magnetic order. Its competing phases and elements may have used any of our builds. Put on one zero, their energies agreed within 0.13 meV per atom in nine of ten, but about one magnetic run in fifty ended in another state."}, "notes": ["The moments are spins alone, and a site's is that within a sphere whose radius is about 0.4 of its atom's shortest bond.", "Plain r²SCAN's moments in the antiferromagnetic metals that we tested were about right where the measured ones are large, but 1 to 2 μB too high where those are about 2 μB or less. Plain r²SCAN also gives moments, small or large, to many metals that have no magnetic order."], "caution": "Some of these results are doubtful; see the notes after them.", "values": {"magnetic_order": "antiferromagnetic", "kind_of_order_is_decided_in_this_method": true, "net_moment_μB_per_formula_unit": 0.0, "site_moments_μB": {"Cr": [3.53, -3.53]}, "list_of_orders": [{"order": "the ground state's order (spins opposed in all of the Cr–Cr pairs at 3.90 Å and none at 6.86 Å)", "energy_meV_per_magnetic_atom": -8.0}, {"order": "parallel spins", "energy_meV_per_magnetic_atom": 0}, {"order": "spins opposed in all of the Cr–Cr pairs at 3.90 Å and all at 6.86 Å", "energy_meV_per_magnetic_atom": 3.2}, {"order": "spins opposed in none of the Cr–Cr pairs at 3.90 Å and all at 6.86 Å", "energy_meV_per_magnetic_atom": 48}]}, "structure": {"cell": {"a": 3.901, "c": 6.855}, "sites": [["Cr", "1a", 0, 0, 0], ["Pd", "1c", 0.5, 0.5, 0], ["Pd", "4i", 0, 0.5, 0.294], ["P", "1d", 0.5, 0.5, 0.5]], "relaxed_in": "r²SCAN", "starting_structure": "a calculated one from the Open Quantum Materials Database"}, "ground_state": {"method": "r²SCAN", "program": "dft", "energy_above_hull_meV_per_atom": 0}, "notes_on_the_results": {"notes": ["By their coarse meshes of k-points, the list's energies can be several meV off.", "Spins are opposed in all of the Cr–Cr pairs at 3.90 Å and in none at 5.52 Å. The spins form alternating (110) layers, 2.8 Å apart.", "This is the lowest state found from six collinear starts. The list's distances and energies, per Cr, are from rougher runs with fewer k-points, on the structure relaxed from parallel spins. With the two compared states relaxed and with the full k-points, this state lies 7.6 meV per Cr below parallel spins. The list leaves out further states, from +73 up."]}}